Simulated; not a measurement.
{"formula": "MgGe2O5", "space_group": "P-1", "property": "point defect", "of": {"defect": "Al on Ge's site", "site": ["Ge", "1b", 0, 0, 0.5]}, "method": {"name": "HSE06 supercell at one k-point, with the atoms held where r²SCAN left them after a search in PBEsol, and corrected for its size", "program": "VASP 6.6.1, with our DFT code for the band gap and the permittivities, and pydefect 0.10.1 for the correction", "known_error": "Only two deep acceptors' levels were checked, which were 0.06 and 0.13 eV deeper than measured; it binds localised holes less deeply than our study in r²SCAN, by up to 2 eV in the widest gaps."}, "notes": ["Only the nearest neighbours are listed, so longer bonds may be left out.", "The remaining notes are on the crystal's structure and ground state.", "The gap in r²SCAN is typically 20 to 30% too narrow, by our tests."], "caution": "Some of these results are doubtful; see the notes after them.", "structure": {"cell": {"a": 5.081, "b": 5.491, "c": 6.727, "alpha": 105.87, "beta": 97.64, "gamma": 111.55}, "sites": [["Mg", "2i", 0.3628, 0.7321, 0.2604], ["Ge", "1a", 0, 0, 0], ["Ge", "1b", 0, 0, 0.5], ["Ge", "2i", 0.3083, 0.678, 0.7593], ["O", "2i", 0.0087, 0.356, 0.1507], ["O", "2i", 0.1215, 0.9542, 0.2504], ["O", "2i", 0.2847, 0.8559, 0.5776], ["O", "2i", 0.3122, 0.359, 0.6218], ["O", "2i", 0.408, 0.1965, 0.0045]], "relaxed_in": "r²SCAN", "starting_structure": "a guess, made by putting other elements into another crystal's structure, and relaxing or resizing it with learned potentials"}, "values": {"host_band_gap_eV": 4.66, "stable_charges": [0, -1], "further_charges_may_be_stable": true, "transition_levels": [{"charges": "0/-1", "above_valence_band_eV": 1.1, "below_conduction_band_eV": 3.56}]}, "ground_state": {"method": "r²SCAN", "program": "our DFT code", "energy_above_hull_meV_per_atom": 33, "magnetic_order": "none"}, "notes_on_the_results": {"notes": ["Charges from +1 to −1 were calculated, in a supercell of 80 atoms whose images lie 9.6 Å apart. There, at one mean-value k-point, away from Γ, VASP relaxed eleven defect structures with PBEsol, and then, with r²SCAN, the best at each charge that the defect held. A relaxation stops, often at its first step in the second functional, once it is predicted to gain under 4 meV more in the first or 8 meV in the second, and that gain is counted. One that runs out of steps may have up to 50 meV left. The size correction (after Kumagai and Oba) uses a static permittivity of 10.5 to 12.9 by axis. Of three sites it is on the one that is lowest at a charge of −1, by 0.18 and 0.18 eV in PBEsol. Its other charges were started only there, and on another site its levels may differ.", "VASP then ran HSE06 on three of the defect's structures and on the perfect cell, with the atoms held. Those are the states that were stable in r²SCAN or might become so, and the hybrid hasn't tested any other charge. The valence-band top is the perfect cell's highest level, moved by r²SCAN's step from its k-point to the true top, and the gap of 4.7 eV is HSE06's by our DFT code.", "As the Fermi level rises through the gap, the defect's charge goes from 0 to −1. (0/−1) lies 1.10 eV above the valence-band top and 3.56 eV below the conduction-band bottom. No positive state was found to be stable in the gap (but no starting structure put a second hole into the first one's distortion).", "Counting from the valence-band top, the study from r²SCAN's energies, in the same gap, has (0/−1) at 1.64 eV. That study's energy at a charge of 0 isn't plain r²SCAN's, whose self-interaction tends to spread a carrier. The trapped hole's energy is taken from its orbital, as calculated in the same structure without that carrier.", "At a charge of −1, it has 6 O at 1.87 to 1.95 Å, where Ge had 6 O at 1.85 to 1.96 Å. At a charge of 0, with one unpaired electron and 69% of the atoms' spin on one O, it has 6 O at 1.82 to 1.96 Å, where Ge had 6 O at 1.85 to 1.96 Å.", "With self-interaction taken out, the study in r²SCAN traps a hole 1.64 eV from the valence-band top, at a charge of 0. Methods can differ by half an eV or more on such a carrier, even on one structure.", "HSE06 often makes so wide a gap too narrow, by a few tenths of an eV or, in the widest, by over 2 eV, so levels may lie further from one edge or both than is given, and one just inside the true gap may be missed.", "The remaining notes are on the crystal's structure and ground state.", "Learned potentials relaxed some other structures of this formula and put them higher, and DFT didn't calculate them, so one may still be lower."]}, "run_times": {"this_property": ["Our DFT code, r²SCAN single point (16 atoms, 60 k-points): 7 s on 4 vCPUs (AMD EPYC).", "Our DFT code, HSE06 single point with band energies (16 atoms, 48 k-points, bands at 1 k-point): 63 s on 16 vCPUs (AMD EPYC).", "Our DFT code, r²SCAN single point with band energies (16 atoms, 120 k-points, bands at 4 k-points): 7 s on 16 vCPUs (AMD EPYC).", "Our DFT code, r²SCAN DFPT Γ-point phonons, permittivity and Born charges with their ground state (16 atoms, 60 k-points, further k-points of its own for the field's response): 37 s on 16 vCPUs (AMD EPYC).", "pydefect, finite-size charge corrections, 17 runs: 2 to 5 s each on 4 vCPUs, summing to 44 s.", "Its runs, timed or not, include those on the perfect crystal, and the semilocal search for the defect's structures."]}}